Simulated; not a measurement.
{"formula": "Y2IrGe", "space_group": "P2_1/m", "property": "plasma frequency and Fermi velocity", "method": {"name": "r²SCAN", "program": "The DFT code and BoltzTraP2 26.3.1", "known_error": "In our tests on 28 metals, its plasma frequencies missed the measured ones by 13% in the median and were mostly too high, most of all in the magnets Fe and FeSn, at 1.7 and 2.6 times the measured."}, "notes": ["BoltzTraP2 interpolated the bands from 2331 irreducible k-points. The sums over the Fermi surface are at 300 K, without spin–orbit coupling. The plasma frequency is Drude's, unscreened. All electrons are taken to have one mean free path λ, which isn't calculated. Correlations that make electrons heavier are left out."], "values": {"plasma_frequency_eV": 2.84, "rms_fermi_velocity_1e5_m_per_s": 3.16, "resistivity_times_mean_free_path_1e-16_ohm_m2": 21.1, "lowest_plasma_frequency_eV": 2.18, "highest_plasma_frequency_eV": 3.38, "resistivity_times_mean_free_path_along_best_axis_1e-16_ohm_m2": 15.3, "resistivity_times_mean_free_path_along_worst_axis_1e-16_ohm_m2": 33.6}, "structure": {"cell": {"a": 5.811, "b": 4.1, "c": 8.07, "beta": 111.1}, "sites": [["Y", "2e", 0.1853, 0.25, 0.4108], ["Y", "2e", 0.7291, 0.25, 0.9445], ["Ir", "2e", 0.14, 0.25, 0.7859], ["Ge", "2e", 0.6275, 0.25, 0.2928]], "relaxed_in": "r²SCAN", "starting_structure": "a calculated one from the Alexandria database"}, "ground_state": {"method": "r²SCAN", "program": "dft", "energy_above_hull_meV_per_atom": 22, "magnetic_order": "none"}, "notes_on_the_results": {"notes": ["The plasma frequency is 3.38 eV along b, 2.84 at 19° from the normal to the ab plane and 2.18 at 19° from a, with a root mean square of 2.84. On their own k-mesh, these sums have 0.69 states per eV and atom at the Fermi level.", "The resistivity times λ is 15.3 × 10⁻¹⁶ Ω m² along b, 21.1 at 13° from the normal to the ab plane and 33.6 at 13° from a, with a harmonic mean of 21.1."]}, "run_times": {"this_property": ["r²SCAN single point with band energies, 8 runs (8 atoms, 240 k-points): from 10 s (bands at 124 k-points) to 26 s (bands at 1,165 k-points) on 16 vCPUs (AMD EPYC), summing to 2.4 min.", "BoltzTraP2, band interpolation and Boltzmann transport, 4 runs (8 atoms): from 4 s (5 bands, 124 irreducible k-points) to 32 s (7 bands, 2,331 irreducible k-points) on 4 vCPUs (AMD EPYC), summing to 45 s.", "Together these used 41 vCPU-minutes."]}}